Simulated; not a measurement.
{"series": "Core levels after a step on hydroxylated hexagonal La₂O₃(0001), with 10.0 OH per nm²: TiL₄ binds at O–H and loses L as HL", "what_changes": "the ligand L", "about": "These values are gathered from the members' own records, and the series may have further members that aren't given here. A pair of members is compared in the methods that have both. The methods disagree on it if two put it in opposite orders, each by more than any stated margin, and it's otherwise too close to tell if one is within that margin. Signs are counted likewise. A percentage is null where the mean size is within the margin. Agreement between methods doesn't show that they're right.", "quantities": [{"quantity": "Ti 2p3/2 binding energy from the clean face's vacuum level, in eV", "methods_and_checks": ["Plane-wave PAW DFT in VASP 6.6.1, as the difference of total energies with and without a core hole, corrected on a surface for the hole's periodic images. Each functional takes the same structure, which r²SCAN+rVV10 in our DFT code relaxed, mostly from a learned potential's proposal. Each element's binding energies are tied to one measured line, so the functionals' agreement on their size shows little, and it's their changes between members that test them. The runs have a frozen core, and on our test molecules r²SCAN's 2p shifts of Al, Si, P and S were on average 6 to 7% larger than all-electron PySCF's, by up to 0.6 eV, and some metals' were off by as large a share or more. A small shift whose initial- and final-state parts nearly cancel can be off by a larger one. A member with unlike atoms of an element gives the sort that its note names. Unless the quantity names an element, that atom can be of another element from one member to the next, as the one that binds comes first. Outside metals each face has its own zero, its vacuum level, so a change of binding energy between faces includes that of their potentials, and spectra wouldn't show it as it stands. Members can differ in their site and coverage, and their own records have the known errors."], "members": [{"member": "Cl", "note": "2p3/2 of Ti in Cl3Ti, bonded to 3 Cl, and to 3 O of the surface; its own record has a doubt; its sort is unchecked against measurements. Its energy was slow to settle, as La₂O₃'s is without a hole too.", "r²SCAN": 461.15, "HSE06": 461.45, "PBEsol": 460.81}, {"member": "NMe₂", "note": "2p3/2 of Ti in C6H18N3Ti, bonded to 3 N, and to 2 O of the surface; its own record has a doubt; its sort is unchecked against measurements. Its energy was slow to settle, as La₂O₃'s is without a hole too.", "r²SCAN": 459.69, "HSE06": 459.74, "PBEsol": 459.38}], "agreement": {"margin": 0.1, "all methods": {"on_each_member's_sign": {"agree": 2, "disagree": 0}, "on_each_pair's_order": {"agree": 1, "disagree": 0}}, "HSE06 against r²SCAN": {"on_each_member's_sign": {"agree": 2, "disagree": 0}, "on_each_pair's_order": {"agree": 1, "disagree": 0}, "mean_difference": 0.175, "mean_absolute_difference_as_percent_of_the_mean_size": 0.0, "mean_absolute_difference_in_changes_between_members_as_percent_of_their_mean_size": 17.1}, "PBEsol against r²SCAN": {"on_each_member's_sign": {"agree": 2, "disagree": 0}, "on_each_pair's_order": {"agree": 1, "disagree": 0}, "mean_difference": -0.325, "mean_absolute_difference_as_percent_of_the_mean_size": 0.1, "mean_absolute_difference_in_changes_between_members_as_percent_of_their_mean_size": 2.1}}}, {"quantity": "shift from the substrate's own line, of a surface atom that the species has changed, in eV", "methods_and_checks": ["Plane-wave PAW DFT in VASP 6.6.1, as the difference of total energies with and without a core hole, corrected on a surface for the hole's periodic images. Each functional takes the same structure, which r²SCAN+rVV10 in our DFT code relaxed, mostly from a learned potential's proposal. Each element's binding energies are tied to one measured line, so the functionals' agreement on their size shows little, and it's their changes between members that test them. The runs have a frozen core, and on our test molecules r²SCAN's 2p shifts of Al, Si, P and S were on average 6 to 7% larger than all-electron PySCF's, by up to 0.6 eV, and some metals' were off by as large a share or more. A small shift whose initial- and final-state parts nearly cancel can be off by a larger one. A member with unlike atoms of an element gives the sort that its note names. Unless the quantity names an element, that atom can be of another element from one member to the next, as the one that binds comes first. Outside metals each face has its own zero, its vacuum level, so a change of binding energy between faces includes that of their potentials, and spectra wouldn't show it as it stands. Members can differ in their site and coverage, and their own records have the known errors."], "members": [{"member": "Cl", "note": "1s of surface O bonded to 3 La, and to Ti of the species; its own record has a doubt; its sort is unchecked against measurements. Its energy was slow to settle, as La₂O₃'s is without a hole too.", "r²SCAN": 1.44, "HSE06": 1.53, "PBEsol": 1.32}, {"member": "NMe₂", "note": "1s of surface O bonded to 2 La, and to Ti of the species; its own record has a doubt; its sort is unchecked against measurements. Its energy was slow to settle, as La₂O₃'s is without a hole too.", "r²SCAN": 0.8, "HSE06": 0.83, "PBEsol": 0.69}], "agreement": {"margin": 0.1, "all methods": {"on_each_member's_sign": {"agree": 2, "disagree": 0}, "on_each_pair's_order": {"agree": 1, "disagree": 0}}, "HSE06 against r²SCAN": {"on_each_member's_sign": {"agree": 2, "disagree": 0}, "on_each_pair's_order": {"agree": 1, "disagree": 0}, "mean_difference": 0.06, "mean_absolute_difference_as_percent_of_the_mean_size": 5.4, "mean_absolute_difference_in_changes_between_members_as_percent_of_their_mean_size": 9.4}, "PBEsol against r²SCAN": {"on_each_member's_sign": {"agree": 2, "disagree": 0}, "on_each_pair's_order": {"agree": 1, "disagree": 0}, "mean_difference": -0.115, "mean_absolute_difference_as_percent_of_the_mean_size": 10.3, "mean_absolute_difference_in_changes_between_members_as_percent_of_their_mean_size": 1.6}}}]}